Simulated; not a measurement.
{"formula": "ZnTa2O6", "space_group": "P4_2/mnm", "property": "relaxed structure and ground state", "method": {"name": "r²SCAN+D4", "program": "dft", "in_general": "The crystal is relaxed with density functional theory in a plane-wave PAW code, using r²SCAN+D4, with spin. That is r²SCAN, a meta-GGA functional, with the D4 correction for dispersion forces. DFT starts from a learned potential's guess (PET-MAD or PET-OMat) where that lies near the starting structure, and from the starting structure too where the guess goes far. A few collinear magnetic orders are tried wherever a moment survives, and the relaxation keeps the starting symmetry unless such an order lowers it. All this is at 0 K, for perfectly ordered crystals, without zero-point energy, spin–orbit coupling or a Hubbard U. D4 adds an attraction between pairs of atoms, whose strength goes by their elements, their numbers of neighbours and their estimated charges, and a term for triples. For many elements the pairs' strength can change abruptly with the number of neighbours, which put steps of up to 40 meV per atom in the energies of their measured crystals as we scaled the cells. Such steps turned up with Be, Na, Mg, K, Ca, Cr, Mn, Fe, Co, Ni, Rb, Sr, Tc, Ru, Pd, In, Sn, Cs, Ba, Eu, Re, Os, Tl and Pb, though seldom with some of them. Smaller ones, of up to about 7 meV per atom, also turned up with some of the other elements, most often Mo and W.", "caveats": ["This is the trirutile form. The usual form is orthorhombic, so a measurement may be of that."]}, "values": {"volume_Å3_per_atom": 11.4, "density_g_per_cm3": 8.47, "formation_energy_eV_per_atom": -2.827, "band_gap_eV": 3.46, "least_direct_gap_eV": 3.46, "magnetic_order": "none"}, "structure": {"cell": {"a": 4.729, "c": 9.179}, "sites": [["Zn", "2a", 0, 0, 0], ["Ta", "4e", 0, 0, 0.3321], ["O", "4f", 0.3106, 0.3106, 0], ["O", "8j", 0.2958, 0.2958, 0.3232]], "relaxed_in": "r²SCAN+D4", "starting_structure": "a calculated one from the Materials Cloud three-dimensional crystals database, as copied in the data set Massive Atomic Diversity", "before_relaxation": {"space_group": "P4_2/mnm", "cell": {"a": 4.741, "c": 9.156}, "sites": [["Zn", "2a", 0, 0, 0], ["Ta", "4e", 0, 0, 0.332], ["O", "4f", 0.3104, 0.3104, 0], ["O", "8j", 0.2954, 0.2954, 0.3232]]}}, "notes_on_the_results": {"notes": ["Relaxed ZnTa₂O₆: space group P4_2/mnm, 18 atoms in the primitive cell, 11.40 Å³ per atom, 8.47 g/cm³", "Neighbours: Zn has 6 O (2 at 2.08 and 4 at 2.12 Å) [ZnO₆ octahedron, angles 80 to 100°]. Ta has 6 O (2 at 1.97, 2 at 1.98 and 2 at 2.00 Å) [TaO₆ octahedron, angles 79 to 97°]. O1 has 2 Ta at 2.00 Å and 1 Zn at 2.08 Å. O2 has 2 Ta at 1.97 and 1.98 Å and 1 Zn at 2.12 Å. The shortest Zn–Ta distance is 3.05 Å and Ta–Ta 3.08 Å.", "Formation energy: −2.827 eV per atom, from hcp Zn (space group P6_3/mmc), bcc Ta (space group Im-3m) and O₂ molecules.", "Magnetism: no moments survive from a start with parallel spins.", "Band gap (r²SCAN+D4): 3.46 eV, direct, at Γ."]}, "run_times": {"this_calculation": ["r²SCAN+D4 single point, 2 runs (18 atoms): 13 s (75 k-points, spin-polarised) and 15 s (192 k-points) on 4 vCPUs (Intel Xeon).", "r²SCAN+D4 relaxation (18 atoms, 75 k-points, 5 steps): 14 s on 4 vCPUs (Intel Xeon).", "r²SCAN+D4 single point with band energies (18 atoms, 75 k-points, bands at 58 k-points): 4 s on 16 vCPUs (AMD EPYC).", "r²SCAN+D4 single point with band energies (18 atoms, 75 k-points, bands at 3 k-points): 10 s on 4 vCPUs (Intel Xeon).", "Together these used 4.5 vCPU-minutes."]}}